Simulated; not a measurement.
{"formula": "Sr2SnRuO6", "space_group": "Fm-3m", "property": "magnetic ordering temperature, exchange couplings and magnons", "method": {"name": "r²SCAN linear response, with a classical Monte Carlo", "program": "The DFT code and UppASD 6.0.2"}, "notes": ["These values belong to the calculated collinear order, which may well not be the real one, and another order would have others.", "The spins are turned slightly, with all the electrons free to relax, and the energy is mapped on E = −Σ J e·e over pairs of unit vectors, so a positive J favours parallel spins.", "The Curie–Weiss temperature is much rougher than an ordering temperature, and can have the wrong sign where couplings compete.", "A coupling's neighbours are the number of such pairs that an atom of its first site has, on average.", "The values leave out spin–orbit coupling.", "The remaining notes are on the crystal's structure and ground state.", "Without a U, r²SCAN can turn an insulating oxide or halide with moments into a metal.", "The magnetic orders were compared without spin–orbit coupling, which is strong on Ru, and can change which is lowest.", "r²SCAN can give a metal moments that are too large, or that the real one lacks, and can choose the wrong order."], "caution": "Some of these results are doubtful; see the notes after them.", "values": {"neel_temperature_K": 20, "mean_field_temperature_K": 48, "curie_weiss_temperature_K": -132, "model_keeps_the_order": true, "magnon_bandwidth_meV": 35, "fastest_magnon_speed_km_per_s": 20, "slowest_magnon_speed_km_per_s": 15, "mean_spins_with_what_they_induce_μB": {"Ru": 1.93}, "chief_couplings": [{"pair": "Ru–Ru", "distance_Å": 5.67, "neighbours": 8, "spins": "opposed", "J_meV": -4.2}, {"pair": "Ru–Ru", "distance_Å": 5.67, "neighbours": 4, "spins": "parallel", "J_meV": -0.26}, {"pair": "Ru–Ru", "distance_Å": 8.01, "neighbours": 2, "spins": "parallel", "J_meV": -0.09}, {"pair": "Ru–Ru", "distance_Å": 8.01, "neighbours": 4, "spins": "parallel", "J_meV": 0.07}, {"pair": "Ru–Ru", "distance_Å": 9.81, "neighbours": 8, "spins": "parallel", "J_meV": -0.05}, {"pair": "Ru–Ru", "distance_Å": 9.81, "neighbours": 16, "spins": "opposed", "J_meV": 0.0}]}, "structure": {"cell": {"a": 8.012}, "sites": [["Sr", "8c", 0.25, 0.25, 0.25], ["Sn", "4a", 0, 0, 0], ["Ru", "4b", 0.5, 0.5, 0.5], ["O", "24e", 0.2524, 0, 0]], "relaxed_in": "r²SCAN", "starting_structure": "a calculated one from the Alexandria database"}, "ground_state": {"method": "r²SCAN", "program": "dft", "energy_above_hull_meV_per_atom": 76, "magnetic_order": "antiferromagnetic"}, "notes_on_the_results": {"notes": ["An oxide or a halide without a gap is often a false metal, whose couplings can be far from the real crystal's.", "In this calculation it is a metal. The moment on O (0.15 μB) counts as induced, and not as a spin. Induced moments are by Hirshfeld's partitioning.", "All of one atom's couplings add up to: Ru +32.7 meV. In such a sum each counts as positive where it favours this order. The model fades them out between 12 and 24 Å, and each sum is of the faded ones, though the chief couplings are given whole. Pairs that the crystal's symmetry relates have different couplings in this order, which no Heisenberg model on a rigid lattice would give. One cause may be that the order strains the cell, so that the pairs' lengths differ from those listed by up to 0.10 Å. The couplings are therefore averaged for all but the magnons, and then add up to: Ru +12.3 meV. In the model, parallel spins lie 23 meV per spin above this order, with the structure held.", "In the model this order is stable against every small turn, so no spiral, canting or other order lies lower.", "Couplings that oppose this order cancel 49% of those that favour it. The Monte Carlo's figure is sensitive to errors in that share.", "The magnons are from linear spin-wave theory without anisotropy. The higher magnons would be broadened by the electrons' spin flips.", "The response is on a k-mesh of 432 points, with a smearing of 0.1 eV. The DFT code warned that this smearing is too wide for a gap on that mesh, so the couplings may be far from those at 0 K.", "Moments on 4d and 5d elements, here Ru, often shrink when they're turned far, which this model leaves out.", "A metal's distant couplings converge slowly. In our test on 142 metals of up to 16 atoms, by the force theorem, a k-mesh 1.5 times as fine, with the couplings faded out by 36 Å, changed the mean-field temperature by a median 1%. It changed those stiffnesses and magnon speeds that we would give as values by a median 3%, and one in ten by over 14%, and it reversed the order's stability against small turns in 9 of the metals.", "The remaining notes are on the crystal's structure and ground state.", "In its magnetic order, a distortion strains the crystal by up to 1.2% and shifts atoms by up to 0.03 Å, which is averaged out in the structure that is given.", "Spin–orbit coupling takes the ground state's density of states at the Fermi level from 0.06 to 0.09 per eV per atom."]}, "run_times": {"this_property": ["r²SCAN single point (20 atoms, 64 k-points, spin-polarised, light settings): 21 s on 4 vCPUs (Intel Xeon).", "r²SCAN single point with exchange couplings (20 atoms, 432 k-points, spin-polarised): 5.5 min on 8 vCPUs (Intel Xeon).", "UppASD, classical Heisenberg Monte Carlo temperature scan with the model's ground state and spin waves (2 spins and 446 couplings per cell, supercells of some thousands of spins): 2.5 min on 2 vCPUs (AMD EPYC).", "Together these used 51 vCPU-minutes."]}}